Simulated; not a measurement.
{"formula": "Sc2MoCr", "space_group": "P4mm", "property": "magnetic ground state among collinear orders", "method": {"name": "r²SCAN", "program": "dft", "known_error": "On metals of V to Ni other than oxides and halides in our tests, it told rightly whether a magnet has a net moment or is an antiferromagnet in 82 of 96, made strong magnets' net moments 14% too large on average, and gave moments to 13 of 22 that have no magnetic order. Its competing phases and elements may have used any of our builds. Put on one zero, their energies agreed within 0.13 meV per atom in nine of ten, but about one magnetic run in fifty ended in another state."}, "notes": ["The moments are spins alone, and a site's is that within a sphere whose radius is about 0.4 of its atom's shortest bond.", "A label such as Sc1 counts that element's sites, in the structure's order.", "r²SCAN puts the magnetic metals Cr, Fe and Co too low in energy beside many of their compounds, so one that has been made can seem unstable, most of all where that element is among its competing phases.", "Plain r²SCAN's moments in the antiferromagnetic metals that we tested were about right where the measured ones are large, but 1 to 2 μB too high where those are about 2 μB or less. Plain r²SCAN also gives moments, small or large, to many metals that have no magnetic order."], "caution": "Some of these results are doubtful; see the notes after them.", "structure": {"cell": {"a": 3.149, "c": 7.541}, "sites": [["Sc", "1a", 0, 0, 0], ["Sc", "1b", 0.5, 0.5, 0.3527], ["Mo", "1a", 0, 0, 0.5955], ["Cr", "1b", 0.5, 0.5, 0.7652]], "relaxed_in": "r²SCAN", "starting_structure": "a calculated one from the Alexandria database"}, "values": {"magnetic_order": "antiferromagnetic", "kind_of_order_is_decided_in_this_method": true, "net_moment_μB_per_formula_unit": 0.0, "site_moments_μB": {"Sc1": [0.19, -0.19], "Sc2": [0.13, -0.13], "Mo": [0.66, -0.66], "Cr": [1.49, -1.49]}, "list_of_orders": [{"order": "the ground state's order (spins opposed in all of the Cr–Mo pairs at 2.57 Å, none of the Cr–Cr pairs at 3.15 Å and none of the Cr–Mo pairs at 6.62 Å)", "energy_meV_per_magnetic_atom": -3.0}, {"order": "Cr opposed to Mo (spins opposed in all of the Cr–Mo pairs at 2.57 Å, none of the Cr–Cr pairs at 3.15 Å and all of the Cr–Mo pairs at 6.62 Å)", "energy_meV_per_magnetic_atom": 0}, {"order": "spins opposed in half of the Cr–Cr pairs at 3.15 Å (no moment on Mo and 1.1 μB on Cr)", "energy_meV_per_magnetic_atom": 35}]}, "ground_state": {"method": "r²SCAN", "program": "dft", "energy_above_hull_meV_per_atom": 184}, "notes_on_the_results": {"notes": ["By their coarse meshes of k-points, the list's energies can be several meV off.", "Spins are parallel out to 7.04 Å, and opposed in all of the Cr–Cr pairs at 7.54 Å and in all at 8.17 Å. The spins form alternating (001) layers, 7.5 Å apart.", "This is the lowest state found from 15 collinear starts. The list's distances and energies, per Cr, are from rougher runs with fewer k-points, on the structure relaxed from parallel spins. With the two compared states relaxed and with the full k-points, this state lies 5.3 meV per Cr below the state that parallel spins led to. Some spins of a parallel start turned over by themselves, so there is no relaxed parallel state to compare with. The list leaves out the state without moments, which lies at +57."]}}